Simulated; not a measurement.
{"material": "In(101) on NiSi(111) (MnP structure)", "family": "metal films on silicides and a germanide", "design": {"metal": "In(101)", "substrate": "NiSi(111)"}, "interface": "In(101) on NiSi(111) (MnP structure)", "metal_structure": "body-centred tetragonal", "model": "A clean film on a clean face, at 0 K. It is strained to a common cell with at least six of its atoms to a layer, and never to a smaller one or a multiple of that, even where the two lattices match, so it usually meets the face at many different sites. The work of adhesion is the work to part them, or twice the metal's surface energy if that is less. The contact angle follows from it by the Young–Dupré equation.", "method": "r²SCAN+rVV10 with PAW at 450 eV, in the DFT code. The learned potential PET-MAD searched for the face's reconstruction and the film's placing, and DFT relaxed the lowest that it found, with the ceramic's lower half held and the film's outer layers rigid. There is no dipole correction. Each material's crystal and surface energy, and an insulator's band edges, were calculated once beforehand, and aren't among this design's timed runs.", "check_against_measurements": {"summary": "No measurement of wetting was found for these crystals, so the values are unchecked. On insulating oxides and halides, the same method's changes were 0.73 J/m² off, against 0.84 for predicting none.", "properties": {}}, "caution": "Some of these results are doubtful; see the notes after them.", "work_of_adhesion_J_per_m2": 1.03, "work_to_part_J_per_m2": 1.84, "work_to_part_before_sides_relax_J_per_m2": 2.06, "work_to_part_by_PET_MAD_J_per_m2": 1.49, "given_back_as_sides_relax_J_per_m2": {"film": 0.12, "ceramic": 0.1}, "contact_angle_degrees": 0, "metal_surface_energy_J_per_m2": 0.52, "ceramic_surface_energy_mean_of_both_faces_J_per_m2": 2.08, "first_layer_above_highest_ceramic_atom_angstrom": 1.69, "first_layer_to_nearest_ceramic_atom": {"In–Ni": {"least_angstrom": 2.57, "mean_angstrom": 2.65, "film_atoms": 8, "film_atoms_near_the_least": 8, "near_means_within_angstrom": 0.35}, "In–Si": {"least_angstrom": 2.82, "mean_angstrom": 3.04, "film_atoms": 8, "film_atoms_near_the_least": 7, "near_means_within_angstrom": 0.35}}, "in_the_top_angstrom_of_a_cell_of_the_bare_face": "3 Ni and 4 Si", "area_angstrom2": 75.8, "film_principal_strains": [0.0082, -0.0108], "angle_as_laid_between_film_shortest_in_plane_bond_and_face_shortest_repeat_degrees": 73.6, "k_mesh": [4, 2, 1], "crystals": ["NiSi is indexed in Pnma, with a = 5.106 Å, b = 3.337 Å, c = 5.549 Å, as DFT relaxed it. It started from the Crystallography Open Database's entry 2300558, which PET-MAD relaxed first."], "structure_relaxed_by_PET_MAD": {"cell_angstrom": [[-1.825, 6.212, 0.0], [-10.375, -6.212, 0.0], [0.0, 0.0, 30.148]], "elements": ["Ni", "Ni", "Si", "Si", "Ni", "Ni", "Si", "Si", "Si", "Si", "Ni", "Ni", "Si", "Si", "Ni", "Ni", "Ni", "Ni", "Si", "Si", "Ni", "Ni", "Si", "Si", "Si", "Si", "Ni", "Ni", "Si", "Si", "Ni", "Ni", "Ni", "Ni", "Si", "Si", "Ni", "Ni", "Si", "Si", "Si", "Si", "Ni", "Ni", "Si", "Si", "Ni", "Ni", "Ni", "Ni", "Si", "Si", "Ni", "Ni", "Si", "Si", "Si", "Si", "Ni", "Ni", "Si", "Si", "Ni", "Ni", "In", "In", "In", "In", "In", "In", "In", "In", "In", "In", "In", "In", "In", "In", "In", "In", "In", "In", "In", "In", "In", "In", "In", "In", "In", "In", "In", "In", "In", "In", "In", "In"], "positions_angstrom": [[-3.562, 3.434, 5.5], [-7.837, -2.779, 5.5], [-5.725, 2.966, 5.784], [-9.999, -3.246, 5.784], [-5.587, -1.669, 6.157], [-11.687, -1.669, 6.157], [-4.024, -0.013, 6.136], [-10.124, -0.013, 6.136], [-1.659, -0.665, 6.048], [-7.759, -0.665, 6.048], [-6.199, 0.843, 6.418], [-10.474, -5.369, 6.418], [-1.908, 2.265, 6.472], [-8.008, 2.265, 6.472], [-4.117, 1.948, 7.347], [-8.392, -4.264, 7.347], [-3.238, -1.781, 7.529], [-9.338, -1.781, 7.529], [-11.575, -2.106, 8.31], [-5.475, -2.106, 8.31], [-1.101, -0.59, 8.47], [-7.201, -0.59, 8.47], [-5.799, 1.17, 8.656], [-10.074, -5.042, 8.656], [-3.348, 0.187, 8.691], [-9.448, 0.187, 8.691], [-1.939, 1.95, 8.837], [-8.039, 1.95, 8.837], [-3.658, 3.48, 9.061], [-7.932, -2.732, 9.061], [-5.898, 3.158, 9.784], [-10.173, -3.054, 9.784], [-5.049, -0.572, 10.067], [-11.154, -0.57, 10.062], [-3.017, 5.337, 10.775], [-7.288, -0.865, 10.775], [-2.907, 0.648, 10.985], [-9.005, 0.659, 10.981], [-1.501, 2.404, 11.149], [-7.6, 2.416, 11.153], [-5.156, 1.42, 11.198], [-9.43, -4.794, 11.194], [-3.747, 3.175, 11.36], [-8.025, -3.033, 11.357], [-3.637, -1.518, 11.556], [-9.731, -1.507, 11.528], [-1.608, 4.402, 12.305], [-5.888, -1.801, 12.313], [-0.734, 0.648, 12.542], [-6.839, 0.661, 12.548], [-2.974, 0.35, 13.29], [-9.062, 0.344, 13.293], [-4.709, 1.835, 13.477], [-8.981, -4.407, 13.473], [-3.206, 3.473, 13.747], [-7.479, -2.788, 13.731], [-0.839, 2.636, 13.666], [-6.96, 2.628, 13.703], [-3.628, -1.88, 13.805], [-9.708, -1.89, 13.752], [-5.352, -0.3, 14.086], [-11.443, -0.329, 14.099], [-3.277, 5.545, 14.613], [-7.536, -0.708, 14.588], [-8.142, 4.291, 16.486], [-9.579, 7.538, 16.273], [-11.329, 5.027, 16.326], [-13.938, 1.614, 16.109], [-15.636, -0.925, 16.381], [-10.882, 1.914, 16.133], [-12.464, -1.593, 16.68], [-17.033, 2.152, 16.135], [-7.052, 1.027, 19.248], [-8.063, 4.093, 19.41], [-10.36, 1.692, 19.178], [-12.815, -0.485, 19.406], [-15.135, -2.855, 19.108], [-11.315, 4.78, 19.31], [-13.707, 2.533, 19.158], [-16.102, 0.253, 19.211], [-5.451, 1.463, 21.949], [-6.364, 4.569, 21.949], [-8.729, 2.24, 21.949], [-11.095, -0.09, 21.949], [-13.46, -2.42, 21.949], [-9.642, 5.346, 21.949], [-12.007, 3.016, 21.949], [-14.373, 0.687, 21.949], [-7.031, 2.707, 24.648], [-7.943, 5.813, 24.648], [-10.309, 3.484, 24.648], [-12.674, 1.154, 24.648], [-15.04, -1.176, 24.648], [-9.396, 0.378, 24.648], [-11.762, -1.952, 24.648], [-15.952, 1.931, 24.648]]}, "structure_relaxed_by_DFT": {"cell_angstrom": [[-1.825, 6.212, 0.0], [-10.375, -6.212, 0.0], [0.0, 0.0, 30.148]], "elements": ["Ni", "Ni", "Si", "Si", "Ni", "Ni", "Si", "Si", "Si", "Si", "Ni", "Ni", "Si", "Si", "Ni", "Ni", "Ni", "Ni", "Si", "Si", "Ni", "Ni", "Si", "Si", "Si", "Si", "Ni", "Ni", "Si", "Si", "Ni", "Ni", "Ni", "Ni", "Si", "Si", "Ni", "Ni", "Si", "Si", "Si", "Si", "Ni", "Ni", "Si", "Si", "Ni", "Ni", "Ni", "Ni", "Si", "Si", "Ni", "Ni", "Si", "Si", "Si", "Si", "Ni", "Ni", "Si", "Si", "Ni", "Ni", "In", "In", "In", "In", "In", "In", "In", "In", "In", "In", "In", "In", "In", "In", "In", "In", "In", "In", "In", "In", "In", "In", "In", "In", "In", "In", "In", "In", "In", "In", "In", "In"], "positions_angstrom": [[-3.562, 3.434, 5.5], [-7.837, -2.779, 5.5], [-5.725, 2.966, 5.784], [-9.999, -3.246, 5.784], [-5.587, -1.669, 6.157], [-11.687, -1.669, 6.157], [-4.024, -0.013, 6.136], [-10.124, -0.013, 6.136], [-1.659, -0.665, 6.048], [-7.759, -0.665, 6.048], [-6.199, 0.843, 6.418], [-10.474, -5.369, 6.418], [-1.908, 2.265, 6.472], [-8.008, 2.265, 6.472], [-4.117, 1.948, 7.347], [-8.392, -4.264, 7.347], [-3.238, -1.781, 7.529], [-9.338, -1.781, 7.529], [-11.575, -2.106, 8.31], [-5.475, -2.106, 8.31], [-1.101, -0.59, 8.47], [-7.201, -0.59, 8.47], [-5.799, 1.17, 8.656], [-10.074, -5.042, 8.656], [-3.348, 0.187, 8.691], [-9.448, 0.187, 8.691], [-1.939, 1.95, 8.837], [-8.039, 1.95, 8.837], [-3.658, 3.48, 9.061], [-7.932, -2.732, 9.061], [-5.898, 3.158, 9.784], [-10.173, -3.054, 9.784], [-5.05, -0.575, 10.061], [-11.157, -0.575, 10.046], [-3.026, 5.335, 10.775], [-7.294, -0.862, 10.778], [-2.919, 0.645, 10.987], [-9.014, 0.664, 10.981], [-1.509, 2.402, 11.141], [-7.609, 2.431, 11.149], [-5.164, 1.418, 11.197], [-9.443, -4.804, 11.186], [-3.755, 3.176, 11.357], [-8.039, -3.035, 11.353], [-3.653, -1.522, 11.56], [-9.74, -1.503, 11.505], [-1.618, 4.395, 12.297], [-5.912, -1.794, 12.335], [-0.755, 0.648, 12.534], [-6.857, 0.676, 12.539], [-2.989, 0.354, 13.301], [-9.083, 0.332, 13.29], [-4.727, 1.84, 13.472], [-9.01, -4.425, 13.453], [-3.244, 3.492, 13.734], [-7.523, -2.806, 13.722], [-0.868, 2.632, 13.684], [-6.974, 2.639, 13.718], [-3.668, -1.864, 13.791], [-9.742, -1.903, 13.696], [-5.377, -0.281, 14.094], [-11.472, -0.344, 14.09], [-3.304, 5.551, 14.623], [-7.554, -0.731, 14.55], [-8.16, 4.205, 16.425], [-9.53, 7.446, 16.301], [-11.326, 4.925, 16.263], [-13.861, 1.566, 16.176], [-15.643, -0.976, 16.385], [-10.799, 1.806, 16.135], [-12.472, -1.65, 16.662], [-16.987, 2.104, 16.147], [-7.134, 0.975, 19.262], [-8.09, 4.059, 19.349], [-10.45, 1.731, 19.204], [-12.867, -0.446, 19.332], [-15.211, -2.874, 19.116], [-11.346, 4.809, 19.248], [-13.829, 2.55, 19.242], [-16.162, 0.233, 19.183], [-5.419, 1.46, 21.873], [-6.332, 4.567, 21.873], [-8.698, 2.237, 21.873], [-11.063, -0.093, 21.873], [-13.428, -2.422, 21.873], [-9.61, 5.343, 21.873], [-11.976, 3.014, 21.873], [-14.341, 0.684, 21.873], [-6.999, 2.704, 24.572], [-7.912, 5.81, 24.572], [-10.277, 3.481, 24.572], [-12.643, 1.151, 24.572], [-15.008, -1.178, 24.572], [-9.364, 0.375, 24.572], [-11.73, -1.955, 24.572], [-15.921, 1.928, 24.572]]}, "work_of_adhesion_is_capped": "The calculated work to part is larger than the metal's own work of cohesion, so the work of adhesion is the latter. The work to part is the interface's, and a margin of under about 0.1 J/m² doesn't settle which would break first.", "notes_on_the_results": {"warnings": ["The first layer's atoms have moved sideways against one another by 0.7 Å in rms, so that layer has turned or rearranged under the rest of the film, and the results are for that structure. In PET-MAD this placing takes 1.49 J/m² to part, against a median of 1.47 for all 16.", "The ceramic's top, from which the height is taken, is at its highest Ni, and 0.29 Å above the bare face's. Of the atoms in its outer 1 Å, 3 of 6 Ni have risen by 0.12 to 0.29 Å. The rest have kept their heights within 0.1 Å.", "Relaxed from where they part, the two sides would give 1.90 J/m². The work to part is less, since a side lies lower when it's relaxed as it was first made."]}, "run_times": ["search of a film's placings with PET-MAD (96 atoms): 128 s on 16 vCPUs (AMD EPYC).", "r²SCAN+rVV10 relaxation of a slab, 5 runs (32 to 96 atoms): 49 to 154 s each on 16 vCPUs (AMD EPYC, Intel Xeon)."]}